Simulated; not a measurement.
{"material": "Al0.67Sc0.33N with Lu on 16.7% of the cation sites, stress-free", "series": ["Wurtzites with 8 Lu on cation sites, in a cell of 48 formula units, stress-free: the host changes", "Al0.67Sc0.33N with 8 X on cation sites, in a cell of 48 formula units, stress-free: the element X changes", "Al0.67Sc0.33N with n Lu on cation sites, in a cell of 48 formula units, stress-free: the number n changes"], "method": "Plane-wave PAW DFT in our DFT code, with static nuclei, in a neutral periodic cell of 48 formula units, Al24Sc16Lu8N48. Structures were searched with the learned potential PET-MAD, which also proposed the steps, and relaxed on r²SCAN+rVV10's forces at the k-point (¼, ¼, ¼). Values in r²SCAN, PBEsol and LDA are each relaxed again in that functional, on its own lattice, and HSE06's are single points on the r²SCAN+rVV10 structures. Energies, gaps and charges are taken on four k-points that include Γ, after a search for lower electronic states, which also tries spin in the main method, and in the others if the gap is narrow. A gap is between the last filled and the first empty level there, a defect's included. The smooth cutoff is centred at 570 eV, or 510 eV in HSE06. The cell's size and c/a are free, and it keeps its hexagonal or cubic shape. The cations are in one fixed quasi-random arrangement. Coordinations are Hoppe's effective ones, with their weighted bond lengths. The layered structure is the wurtzite's own cell, relaxed with each column's mean buckling held at zero, so it needn't be a minimum. Rock salt and zinc blende have a quasi-random arrangement of their own. Two cells' levels are lined up by the mean electrostatic potential at their N atoms. There is no vibrational, surface or interface energy.", "known_errors": ["The checks against measurements give mean differences, for r²SCAN+rVV10 unless another method is named. Our marks were set beforehand. A value's is in brackets, and changes between compositions or stresses have to be within 50% of their size, with 80% going the right way.", "The lattice constant a, against AlScN and GaScN films: 0.8% off on 13 values (mark 1%); the changes are 31% off; 9 of 9 go the right way. This met our marks.", "The ratio c/a, against AlScN, AlBN, GaScN and ZnMgO films: 0.9% off on 20 values (mark 1.5%); the changes are 33% off; 12 of 12 go the right way. This met our marks.", "The HSE06 gap, against AlScN, AlBN, AlYN and ZnMgO films: 12% off on 13 values (mark 10%); the changes are 39% off; 7 of 8 go the right way. This missed our marks.", "The dopant's share past which rock salt is lower than wurtzite, against where it first appears in films: 33% off on 4 values (mark 25%). This missed our marks. It's 49% against 35 to 40% in AlScN, 37% against 58% in ZnMgO, and 19% against 30% in AlCrN.", "Other dopants weren't checked, nor the effects of vacancies or strain.", "VASP's r²SCAN+rVV10 differs by 1% on 7 energies (of 339 meV per formula unit on average).", "In undoped crystals, on 33 energies (of 350 meV per formula unit on average), the differences from the RPA are 3% for r²SCAN+rVV10, 5% for r²SCAN, 9% for PBEsol, 6% for LDA and 4% for HSE06.", "A doped cell's stress-free phases are searched twice, the second time harder. So a lower form may remain.", "Another quasi-random arrangement of the dopants changed 36 energies between phases by 5% on average, and 27 meV per formula unit at most."], "energy_over_the_wurtzite_phase_meV_per_formula_unit": {"layered hexagonal (held flat)": {"r²SCAN+rVV10": 65.0, "r²SCAN": 74.4, "PBEsol": 36.6, "LDA": 30.4, "HSE06": 67.0, "methods_agree_on_the_sign": "yes"}, "rock salt": {"r²SCAN+rVV10": 51.9, "r²SCAN": 99.4, "PBEsol": -7.3, "LDA": -29.8, "HSE06": 79.3, "methods_agree_on_the_sign": "no"}, "zinc blende": {"r²SCAN+rVV10": 153.7, "r²SCAN": 150.1, "PBEsol": 146.5, "LDA": 154.7, "HSE06": 156.3, "methods_agree_on_the_sign": "yes"}}, "lowest_of_these": {"r²SCAN+rVV10": "wurtzite", "r²SCAN": "wurtzite", "PBEsol": "rock salt", "LDA": "rock salt", "HSE06": "wurtzite"}, "changes": {"from": "AlN with Sc on 33.3% of the cation sites, stress-free", "the layered hexagonal (held flat) phase's energy over the wurtzite phase's, in meV per formula unit": {"r²SCAN+rVV10": -10.6, "r²SCAN": -11.9, "PBEsol": -4.1, "LDA": -0.6, "HSE06": -7.1, "methods_agree_on_the_sign": "too close to tell"}, "the rock salt phase's energy over the wurtzite phase's, in meV per formula unit": {"r²SCAN+rVV10": -50.0, "r²SCAN": -48.0, "PBEsol": -33.7, "LDA": -33.1, "HSE06": -29.7, "methods_agree_on_the_sign": "yes"}, "the zinc blende phase's energy over the wurtzite phase's, in meV per formula unit": {"r²SCAN+rVV10": 50.1, "r²SCAN": 48.0, "PBEsol": 47.6, "LDA": 51.5, "HSE06": 49.4, "methods_agree_on_the_sign": "yes"}, "the wurtzite phase's gap, in eV": {"r²SCAN+rVV10": -0.47, "r²SCAN": -0.43, "PBEsol": -0.56, "LDA": -0.74, "HSE06": -0.51, "methods_agree_on_the_sign": "yes"}, "the wurtzite phase's last filled and first empty levels, in eV": {"HSE06": [0.23, -0.27]}}, "phases": {"wurtzite": {"search": "PET-MAD relaxed 51 starts, of which 51 kept this phase, and r²SCAN+rVV10 refined 2.", "r²SCAN+rVV10": {"a_A": 3.39, "c_A": 4.961, "c_over_a": 1.464, "mean_u": 0.41, "least_and_most_buckling_of_a_column_A": [0.25, 0.61], "volume_per_cation_site_A3": 24.68, "by_element": {"Al": {"coordination": 3.9, "bond_A": 1.917, "bader_charge_e": 2.49}, "Sc": {"coordination": 4.0, "bond_A": 2.097, "bader_charge_e": 1.88}, "Lu": {"coordination": 4.1, "bond_A": 2.176, "bader_charge_e": 1.93}, "N": {"coordination": 3.7, "bond_A": 1.99, "bader_charge_e": -2.19}}}, "r²SCAN": {"a_A": 3.389, "c_A": 4.995}, "PBEsol": {"a_A": 3.403, "c_A": 4.897}, "LDA": {"a_A": 3.386, "c_A": 4.804}, "gap_eV": {"r²SCAN+rVV10": 3.23, "r²SCAN": 3.32, "PBEsol": 2.63, "LDA": 2.4, "HSE06": 4.07}}, "layered hexagonal (held flat)": {"r²SCAN+rVV10": {"a_A": 3.52, "c_A": 4.43, "c_over_a": 1.259, "mean_u": 0.5, "least_and_most_buckling_of_a_column_A": [0.0, 0.0], "volume_per_cation_site_A3": 23.77, "by_element": {"Al": {"coordination": 4.3, "bond_A": 1.987, "bader_charge_e": 2.5}, "Sc": {"coordination": 4.8, "bond_A": 2.133, "bader_charge_e": 1.88}, "Lu": {"coordination": 4.9, "bond_A": 2.202, "bader_charge_e": 1.92}, "N": {"coordination": 4.4, "bond_A": 2.06, "bader_charge_e": -2.2}}}, "r²SCAN": {"a_A": 3.526, "c_A": 4.439}, "PBEsol": {"a_A": 3.522, "c_A": 4.412}, "LDA": {"a_A": 3.494, "c_A": 4.37}, "gap_eV": {"r²SCAN+rVV10": 1.37, "r²SCAN": 1.4, "PBEsol": 0.96, "LDA": 0.87, "HSE06": 2.17}, "last_filled_and_first_empty_levels'_shifts_from_the_wurtzite_phase_eV": {"HSE06": [1.2, -0.71]}}, "rock salt": {"search": "PET-MAD relaxed 51 starts, of which 51 kept this phase, and r²SCAN+rVV10 refined 2.", "r²SCAN+rVV10": {"a_A": 4.344, "volume_per_cation_site_A3": 20.5, "by_element": {"Al": {"coordination": 5.7, "bond_A": 2.096, "bader_charge_e": 2.51}, "Sc": {"coordination": 5.8, "bond_A": 2.197, "bader_charge_e": 1.89}, "Lu": {"coordination": 5.9, "bond_A": 2.251, "bader_charge_e": 1.93}, "N": {"coordination": 5.6, "bond_A": 2.149, "bader_charge_e": -2.21}}}, "r²SCAN": {"a_A": 4.352}, "PBEsol": {"a_A": 4.337}, "LDA": {"a_A": 4.3}, "gap_eV": {"r²SCAN+rVV10": 0.99, "r²SCAN": 1.03, "PBEsol": 0.52, "LDA": 0.42, "HSE06": 1.74}, "last_filled_and_first_empty_levels'_shifts_from_the_wurtzite_phase_eV": {"HSE06": [1.07, -1.26]}}, "zinc blende": {"search": "PET-MAD relaxed 51 starts, of which 51 kept this phase, and r²SCAN+rVV10 refined 2.", "r²SCAN+rVV10": {"a_A": 4.65, "volume_per_cation_site_A3": 25.14, "by_element": {"Al": {"coordination": 4.0, "bond_A": 1.926, "bader_charge_e": 2.48}, "Sc": {"coordination": 4.0, "bond_A": 2.084, "bader_charge_e": 1.86}, "Lu": {"coordination": 4.0, "bond_A": 2.16, "bader_charge_e": 1.9}, "N": {"coordination": 3.8, "bond_A": 1.996, "bader_charge_e": -2.17}}}, "r²SCAN": {"a_A": 4.659}, "PBEsol": {"a_A": 4.648}, "LDA": {"a_A": 4.608}, "gap_eV": {"r²SCAN+rVV10": 2.87, "r²SCAN": 2.9, "PBEsol": 2.46, "LDA": 2.44, "HSE06": 3.65}, "last_filled_and_first_empty_levels'_shifts_from_the_wurtzite_phase_eV": {"HSE06": [-0.18, -0.61]}}}, "r²SCAN+rVV10_structure_of_the_wurtzite_phase": {"cell_A": [[10.169, 0.0, 0.0], [0.0, 11.742, 0.0], [0.0, 0.0, 9.922]], "fractional_positions": {"Al": "0.0009 0.0096 0.0058; 0.1656 0.2399 0.0132; 0.9911 0.1552 0.2510; 0.9947 0.0066 0.5048; 0.9972 0.1566 0.7571; 0.1594 0.9290 0.2560; 0.0021 0.5046 0.5107; 0.0002 0.6778 0.7644; 0.1588 0.9244 0.7549; 0.3437 0.1640 0.2601; 0.5069 0.4052 0.2659; 0.5146 0.2482 0.5032; 0.3410 0.4952 0.0191; 0.4970 0.7535 0.0073; 0.5033 0.9202 0.2544; 0.4960 0.7514 0.5030; 0.4939 0.9161 0.7569; 0.8392 0.2398 0.0042; 0.6677 0.1677 0.2504; 0.8317 0.2400 0.5038; 0.6739 0.1584 0.7585; 0.8345 0.9294 0.2535; 0.6666 0.4953 0.5062; 0.8423 0.9266 0.7602", "Sc": "0.1673 0.4094 0.2341; 0.9995 0.4929 0.9916; 0.1685 0.7619 0.9880; 0.1628 0.7587 0.5046; 0.3273 0.0006 0.0050; 0.4969 0.2495 0.9956; 0.3357 0.9937 0.4867; 0.3309 0.1594 0.7388; 0.4976 0.4093 0.7317; 0.3360 0.6775 0.2379; 0.3358 0.5046 0.4779; 0.3340 0.6696 0.7514; 0.6656 0.0012 0.9921; 0.8321 0.4025 0.2581; 0.8303 0.7655 0.9968; 0.6576 0.6674 0.2475", "Lu": "0.1595 0.2435 0.4812; 0.1724 0.4134 0.7537; 0.0005 0.6708 0.2364; 0.6674 0.0081 0.4997; 0.8392 0.4018 0.7314; 0.6633 0.4938 0.9946; 0.8338 0.7547 0.4965; 0.6639 0.6754 0.7443", "N": "0.9985 0.0013 0.1958; 0.1665 0.2272 0.2135; 0.9764 0.1576 0.4392; 0.1525 0.4249 0.4526; 0.0000 0.0014 0.6977; 0.1486 0.2363 0.6988; 0.0030 0.1675 0.9522; 0.1821 0.4056 0.9848; 0.9934 0.4912 0.1962; 0.1713 0.7758 0.1998; 0.0051 0.6564 0.4543; 0.1485 0.9311 0.4462; 0.0046 0.5221 0.7108; 0.1564 0.7619 0.7247; 0.9975 0.6696 0.9624; 0.1514 0.9338 0.9446; 0.3357 0.0032 0.2228; 0.5010 0.2473 0.2077; 0.3581 0.1697 0.4545; 0.5146 0.4067 0.4612; 0.3294 0.9861 0.7044; 0.5184 0.2327 0.6975; 0.3209 0.1690 0.9507; 0.4804 0.4167 0.9425; 0.3523 0.4925 0.2175; 0.5005 0.7688 0.1952; 0.3377 0.6811 0.4525; 0.5042 0.9018 0.4423; 0.3370 0.5055 0.6854; 0.4908 0.7671 0.6922; 0.3430 0.6572 0.9729; 0.4910 0.9056 0.9468; 0.6637 0.0057 0.2131; 0.8340 0.2303 0.1940; 0.6713 0.1867 0.4386; 0.8386 0.4131 0.4792; 0.6653 0.9947 0.7258; 0.8344 0.2165 0.6923; 0.6779 0.1722 0.9475; 0.8385 0.3939 0.9527; 0.6584 0.4872 0.2141; 0.8224 0.7703 0.2142; 0.6493 0.6562 0.4670; 0.8472 0.9299 0.4428; 0.6652 0.4970 0.7022; 0.8495 0.7673 0.7221; 0.6551 0.6776 0.9665; 0.8477 0.9357 0.9495"}}, "run_times": ["one phase's search with PET-MAD, and its r²SCAN+rVV10 relaxations in our DFT code, 6 runs (96 atoms): 133 to 250 s each on 8 vCPUs (AMD EPYC).", "one route's r²SCAN+rVV10 relaxations and elastic bands in our DFT code, with starts and steps from PET-MAD (96 atoms): 729 s on 8 vCPUs (AMD EPYC).", "r²SCAN+rVV10 single points in our DFT code, with a search for lower electronic states and Bader charges (96 atoms): 808 s on 16 vCPUs (AMD EPYC).", "the phases, bands and saddle relaxed again in r²SCAN, in our DFT code, with steps from PET-MAD (96 atoms): 841 s on 8 vCPUs (AMD EPYC).", "r²SCAN single points in our DFT code, with a search for lower electronic states (96 atoms): 273 s on 16 vCPUs (AMD EPYC).", "the phases, bands and saddle relaxed again in PBEsol, in our DFT code, with steps from PET-MAD (96 atoms): 657 s on 8 vCPUs (AMD EPYC).", "PBEsol single points in our DFT code, with a search for lower electronic states (96 atoms): 147 s on 16 vCPUs (AMD EPYC).", "the phases, bands and saddle relaxed again in LDA, in our DFT code, with steps from PET-MAD (96 atoms): 795 s on 8 vCPUs (AMD EPYC).", "LDA single points in our DFT code, with a search for lower electronic states (96 atoms): 113 s on 16 vCPUs (AMD EPYC).", "HSE06 single points in our DFT code, with a search for lower electronic states (96 atoms): 128 s on one H200."]}